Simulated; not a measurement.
{"series": "A metal's adatom takes a ligand from the terrace and desorbs (the metal and its face: Ru on Ru(0001); the element that it takes: Cl; its other ligands, which are O atoms: 1; the atoms of that element on the cell's terrace: 6)", "what_changes": "the atoms of that element that it already has", "about": "These values are gathered from the members' own records, and the series may have further members that aren't given here. A pair of members is compared in the methods that have both. The methods disagree on it if two put it in opposite orders, each by more than any stated margin, and it's otherwise too close to tell if one is within that margin. Signs are counted likewise. A percentage is null where the mean size is within the margin. Agreement between methods doesn't show that they're right.", "quantities": [{"quantity": "the barrier to the ligand's uptake, from the lowest earlier minimum, in eV", "methods_and_checks": ["Plane-wave PAW DFT on slabs in the DFT code, with no zero-point terms. A learned potential proposed the structures, r²SCAN+rVV10 converged them, and any other method is a single point on those. This sort of step hasn't been checked against measurements. In a related check of 14 measured bonds of H, O, Cl and I atoms to metals, r²SCAN+rVV10 overbound by a mean 12% (28% in the four with a halogen), where RPBE erred by 5%. RPBE has no dispersion term, so can put a state that dispersion binds, as it does a large adsorbed molecule, far too high. The methods' agreement is therefore also counted without it. Each member's path starts from just one arrangement. So a difference of several tenths of an eV, or as much as a barrier itself, may only reflect the side from which the ligand comes, or a missed path."], "members": [{"member": "0", "note": "Its own record lists a doubt. Its path ends 0.91 eV above the lowest adsorbed product found.", "r²SCAN+rVV10": 0.01, "rev-vdW-DF2": 0.0, "RPBE": -0.01}, {"member": "1", "note": "Its own record lists a doubt. The barrier's saddle is that of the approach across the terrace, with the new bond's atoms still 3.6 Å apart. The barrier counts from before a move of 1.0 Å to the path's start, whose own saddle wasn't located. ", "r²SCAN+rVV10": 0.32, "rev-vdW-DF2": 0.25, "RPBE": 0.22}, {"member": "2", "note": "Its own record lists a doubt. Its saddle is very loose, or another motion's. It counts from a form of the surface 0.11 eV below the prepared one. One of its adsorbed product's ligands still sits in a hollow of the terrace. At the barrier's saddle another adsorbed Cl moves most. Its path ends 0.36 eV above the lowest adsorbed product found. The new bond forms over another saddle than the barrier's, which r²SCAN+rVV10 puts at +0.24 eV from the surface before the step.", "r²SCAN+rVV10": 0.24, "rev-vdW-DF2": 0.23, "RPBE": 0.21}], "agreement": {"margin": 0.03, "all methods but RPBE": {"on_each_member's_sign": {"agree": 2, "disagree": 0, "too_close_to_tell": 1}, "on_each_pair's_order": {"agree": 2, "disagree": 0, "too_close_to_tell": 1}}, "all methods": {"on_each_member's_sign": {"agree": 2, "disagree": 0, "too_close_to_tell": 1}, "on_each_pair's_order": {"agree": 2, "disagree": 0, "too_close_to_tell": 1}}, "rev-vdW-DF2 against r²SCAN+rVV10": {"on_each_member's_sign": {"agree": 2, "disagree": 0, "too_close_to_tell": 1}, "on_each_pair's_order": {"agree": 2, "disagree": 0, "too_close_to_tell": 1}, "mean_difference": -0.03, "mean_absolute_difference_as_percent_of_the_mean_size": 15.8, "mean_absolute_difference_in_changes_between_members_as_percent_of_their_mean_size": 19.4}, "RPBE against r²SCAN+rVV10": {"on_each_member's_sign": {"agree": 2, "disagree": 0, "too_close_to_tell": 1}, "on_each_pair's_order": {"agree": 2, "disagree": 0, "too_close_to_tell": 1}, "mean_difference": -0.05, "mean_absolute_difference_as_percent_of_the_mean_size": 26.3, "mean_absolute_difference_in_changes_between_members_as_percent_of_their_mean_size": 25.8}}}, {"quantity": "the reaction energy of the ligand's uptake, to the lowest adsorbed product found, in eV", "methods_and_checks": ["Plane-wave PAW DFT on slabs in the DFT code, with no zero-point terms. A learned potential proposed the structures, r²SCAN+rVV10 converged them, and any other method is a single point on those. This sort of step hasn't been checked against measurements. In a related check of 14 measured bonds of H, O, Cl and I atoms to metals, r²SCAN+rVV10 overbound by a mean 12% (28% in the four with a halogen), where RPBE erred by 5%. RPBE has no dispersion term, so can put a state that dispersion binds, as it does a large adsorbed molecule, far too high. The methods' agreement is therefore also counted without it."], "members": [{"member": "0", "note": "Its own record lists a doubt.", "r²SCAN+rVV10": -0.94, "rev-vdW-DF2": -0.79, "RPBE": -0.63}, {"member": "1", "note": "Its own record lists a doubt.", "r²SCAN+rVV10": 0.0, "rev-vdW-DF2": -0.05, "RPBE": -0.04}, {"member": "2", "note": "Its own record lists a doubt. It counts from a form of the surface 0.11 eV below the prepared one. One of its adsorbed product's ligands still sits in a hollow of the terrace.", "r²SCAN+rVV10": -0.28, "rev-vdW-DF2": -0.15, "RPBE": 0.08}], "agreement": {"margin": 0.03, "all methods but RPBE": {"on_each_member's_sign": {"agree": 2, "disagree": 0, "too_close_to_tell": 1}, "on_each_pair's_order": {"agree": 3, "disagree": 0}}, "all methods": {"on_each_member's_sign": {"agree": 1, "disagree": 1, "too_close_to_tell": 1}, "on_each_pair's_order": {"agree": 2, "disagree": 1}}, "rev-vdW-DF2 against r²SCAN+rVV10": {"on_each_member's_sign": {"agree": 2, "disagree": 0, "too_close_to_tell": 1}, "on_each_pair's_order": {"agree": 3, "disagree": 0}, "mean_difference": 0.0767, "mean_absolute_difference_as_percent_of_the_mean_size": 27.0, "mean_absolute_difference_in_changes_between_members_as_percent_of_their_mean_size": 21.3}, "RPBE against r²SCAN+rVV10": {"on_each_member's_sign": {"agree": 1, "disagree": 1, "too_close_to_tell": 1}, "on_each_pair's_order": {"agree": 2, "disagree": 1}, "mean_difference": 0.21, "mean_absolute_difference_as_percent_of_the_mean_size": 58.2, "mean_absolute_difference_in_changes_between_members_as_percent_of_their_mean_size": 42.6}}}, {"quantity": "the desorption energy of the lowest adsorbed product found, in eV", "methods_and_checks": ["Plane-wave PAW DFT on slabs in the DFT code, with no zero-point terms. A learned potential proposed the structures, r²SCAN+rVV10 converged them, and any other method is a single point on those. This sort of step hasn't been checked against measurements. In a related check of 14 measured bonds of H, O, Cl and I atoms to metals, r²SCAN+rVV10 overbound by a mean 12% (28% in the four with a halogen), where RPBE erred by 5%. RPBE has no dispersion term, so can put a state that dispersion binds, as it does a large adsorbed molecule, far too high. The methods' agreement is therefore also counted without it."], "members": [{"member": "0", "note": "Its own record lists a doubt.", "r²SCAN+rVV10": 5.16, "rev-vdW-DF2": 5.17, "RPBE": 3.5}, {"member": "1", "note": "Its own record lists a doubt.", "r²SCAN+rVV10": 4.29, "rev-vdW-DF2": 4.02, "RPBE": 2.18}, {"member": "2", "note": "Its own record lists a doubt. One of its adsorbed product's ligands still sits in a hollow of the terrace.", "r²SCAN+rVV10": 4.86, "rev-vdW-DF2": 4.36, "RPBE": 1.8}], "agreement": {"margin": 0.03, "all methods but RPBE": {"on_each_member's_sign": {"agree": 3, "disagree": 0}, "on_each_pair's_order": {"agree": 3, "disagree": 0}}, "all methods": {"on_each_member's_sign": {"agree": 3, "disagree": 0}, "on_each_pair's_order": {"agree": 2, "disagree": 1}}, "rev-vdW-DF2 against r²SCAN+rVV10": {"on_each_member's_sign": {"agree": 3, "disagree": 0}, "on_each_pair's_order": {"agree": 3, "disagree": 0}, "mean_difference": -0.253, "mean_absolute_difference_as_percent_of_the_mean_size": 5.5, "mean_absolute_difference_in_changes_between_members_as_percent_of_their_mean_size": 58.6}, "RPBE against r²SCAN+rVV10": {"on_each_member's_sign": {"agree": 3, "disagree": 0}, "on_each_pair's_order": {"agree": 2, "disagree": 1}, "mean_difference": -2.28, "mean_absolute_difference_as_percent_of_the_mean_size": 47.7, "mean_absolute_difference_in_changes_between_members_as_percent_of_their_mean_size": 160.9}}}, {"quantity": "the reaction energy, to the product in the gas, in eV", "methods_and_checks": ["Plane-wave PAW DFT on slabs in the DFT code, with no zero-point terms. A learned potential proposed the structures, r²SCAN+rVV10 converged them, and any other method is a single point on those. This sort of step hasn't been checked against measurements. In a related check of 14 measured bonds of H, O, Cl and I atoms to metals, r²SCAN+rVV10 overbound by a mean 12% (28% in the four with a halogen), where RPBE erred by 5%. RPBE has no dispersion term, so can put a state that dispersion binds, as it does a large adsorbed molecule, far too high. The methods' agreement is therefore also counted without it."], "members": [{"member": "0", "note": "Its own record lists a doubt.", "r²SCAN+rVV10": 4.22, "rev-vdW-DF2": 4.38, "RPBE": 2.86}, {"member": "1", "note": "Its own record lists a doubt.", "r²SCAN+rVV10": 4.29, "rev-vdW-DF2": 3.97, "RPBE": 2.14}, {"member": "2", "note": "Its own record lists a doubt. It counts from a form of the surface 0.11 eV below the prepared one. One of its adsorbed product's ligands still sits in a hollow of the terrace.", "r²SCAN+rVV10": 4.59, "rev-vdW-DF2": 4.21, "RPBE": 1.88}], "agreement": {"margin": 0.03, "all methods but RPBE": {"on_each_member's_sign": {"agree": 3, "disagree": 0}, "on_each_pair's_order": {"agree": 1, "disagree": 2}}, "all methods": {"on_each_member's_sign": {"agree": 3, "disagree": 0}, "on_each_pair's_order": {"agree": 0, "disagree": 3}}, "rev-vdW-DF2 against r²SCAN+rVV10": {"on_each_member's_sign": {"agree": 3, "disagree": 0}, "on_each_pair's_order": {"agree": 1, "disagree": 2}, "mean_difference": -0.18, "mean_absolute_difference_as_percent_of_the_mean_size": 6.6, "mean_absolute_difference_in_changes_between_members_as_percent_of_their_mean_size": 145.9}, "RPBE against r²SCAN+rVV10": {"on_each_member's_sign": {"agree": 3, "disagree": 0}, "on_each_pair's_order": {"agree": 0, "disagree": 3}, "mean_difference": -2.07, "mean_absolute_difference_as_percent_of_the_mean_size": 47.5, "mean_absolute_difference_in_changes_between_members_as_percent_of_their_mean_size": 364.9}}}]}